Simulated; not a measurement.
{"material": "Pt on AlN(10-10)", "family": "contacts to nitride semiconductors", "design": {"semiconductor": "AlN", "face": "(10-10)", "contact": "Pt"}, "name": "Pt on AlN(10-10)", "semiconductor": "AlN", "semiconductor_face": "(10-10)", "contact": "Pt", "contact_structure": "fcc", "contact_space_group": "Fm-3m", "spin": "none, so any magnetic order is left out", "terminating_element": null, "segregated_element": null, "method": "Periodic cells of alternating semiconductor and contact, each with two interfaces and its own orientation of the contact, which takes the strain. The learned potential PET-MAD chose each cell's endings and arrangement. Our DFT code then relaxed all but the semiconductor's middle in r²SCAN (PAW, 480 eV). A barrier joins r²SCAN's Fermi level to the bulk's HSE06 band edges through the electrostatic potential in that middle, with spin–orbit coupling in the valence edge. It and the interface energy are means of the cell's two interfaces. The interface energy is against the bulk semiconductor and the strained contact, whose strain energy is the learned potential's, at the chemical potentials given, which are in the middle of any range that is left free, and against the pure element for any added atoms. That with no reservoir has each cell at the potentials that favour it least, of those that the two crystals allow. A relaxation has settled once its forces are under 0.12 eV/Å and the next step promises under 0.03 eV, or once they are under 0.35 eV/Å and two steps have gained under 0.03 eV.", "check_against_measurements": {"summary": "This method failed its comparison with measurements on such contacts. Against published electron barriers of 13 contacts on GaN and AlN, it was 1.16 eV off (root mean square), though studies of n-type and p-type layers differ by more than that among themselves. Within one study, the difference between two contacts was 1.00 eV off, which is worse than the 0.42 eV of predicting none. AlGaN₂, BN, most compounds and interface energies are unchecked. That comparison came before the search was made to favour stoichiometric faces, and a rerun of most of its cases was still worse than predicting none. The calculated gaps of GaN and AlN are 3.15 and 5.61 eV, against a measured 3.43 (Liu et al., MRS Proceedings) and 6.02 (Physical Review B 82, 075208, 2010). So these values are this method's, and aren't known to be a real contact's.", "properties": {}}, "notes": ["every interface is clean and at 0 K; the search lets the outer 3 to 4 Å of each crystal mix, which for a reactive metal can take up most or all of the contact, as that may be only 11 Å thick", "the search is short and can miss the lowest arrangement, and the barriers have no image lowering or band bending", "the k-mesh is shifted to leave out the zone's centre, so states at a band's very edge aren't sampled; a negative barrier means that the Fermi level lies in the band, and its size is rough", "VASP supplied the band edges' small steps from the k-mesh to the true extrema, and the spin–orbit shift", "in choosing the cells, any more or less N than a stoichiometric face has was priced at whichever end of the semiconductor's range of chemical potentials favours it least"], "electron_barrier_eV": 3.62, "hole_barrier_eV": 1.98, "hse06_band_gap_eV": 5.61, "interface_energy_J_per_m2": 2.01, "interface_energy_with_no_reservoir_J_per_m2": 2.01, "values_are": "means over the cells", "cells_without_a_result": 0, "barrier_standard_error_eV": 0.19, "barrier_standard_error_is": "from the 0.27 eV by which such a contact's cells usually scatter", "chemical_potentials_against_the_elements_eV": {"Al": -1.63, "N": -1.63, "Pt": 0.0}, "cells": [{"contact_face": "(311)", "contact_strains_percent": [-0.3, -3.7], "area_angstrom2": 61.8, "formula": "Al72N72Pt48", "electron_barrier_eV": 3.57, "hole_barrier_eV": 2.04, "interface_energy_J_per_m2": 2.09, "rough_electron_barriers_at_the_semiconductors_upper_and_lower_faces_from_the_field_in_its_middle_eV": [3.63, 3.51], "k_mesh": [4, 4, 1], "largest_force_eV_per_angstrom": 0.056, "relaxation_settled": true, "thickest_mixed_layer_angstrom": 0.0, "contact_atoms": 48, "contact_atoms_over_3.6_angstrom_from_the_semiconductors": 30, "structure_from_the_learned_potential": {"lattice_angstrom": [[-6.212, 0.0, 0.0], [-3.106, -9.947, 0.0], [-0.839, 0.575, 36.808]], "species": ["Pt", "Pt", "Pt", "Pt", "Pt", "Pt", "Pt", "Pt", "Pt", "Pt", "Pt", "Pt", "Pt", "Pt", "Al", "N", "Al", "Al", "Al", "N", "N", "N", "Al", "Al", "N", "Al", "N", "N", "N", "Al", "Al", "N", "Al", "Al", "Al", "N", "N", "N", "N", "N", "Al", "N", "N", "Al", "Al", "Al", "Al", "N", "Al", "N", "Al", "N", "Al", "N", "Al", "N", "Al", "N", "Al", "N", "Al", "N", "Al", "N", "Al", "N", "Al", "N", "Al", "N", "Al", "N", "Al", "N", "Al", "N", "Al", "N", "Al", "N", "Al", "N", "Al", "N", "Al", "N", "Al", "N", "Al", "N", "Al", "N", "Al", "N", "Al", "N", "Al", "N", "Al", "N", "Al", "N", "Al", "N", "Al", "N", "Al", "N", "Al", "N", "Al", "N", "Al", "N", "Al", "N", "Al", "N", "Al", "N", "Al", "N", "Al", "N", "Al", "N", "Al", "Al", "Al", "N", "Al", "N", "N", "N", "N", "N", "N", "Al", "Al", "N", "Al", "Al", "Al", "N", "N", "Al", "Al", "N", "N", "Al", "N", "N", "N", "N", "Al", "Al", "Al", "Al", "Pt", "Pt", "Pt", "Pt", "Pt", "Pt", "Pt", "Pt", "Pt", "Pt", "Pt", "Pt", "Pt", "Pt", "Pt", "Pt", "Pt", "Pt", "Pt", "Pt", "Pt", "Pt", "Pt", "Pt", "Pt", "Pt", "Pt", "Pt", "Pt", "Pt", "Pt", "Pt", "Pt", "Pt"], "cartesian_positions_angstrom": [[-5.019, -7.712, -15.396], [-3.092, -9.637, -15.383], [-2.598, -3.767, -15.311], [-6.916, -5.775, -15.312], [-4.328, -1.688, -15.313], [-4.569, -5.036, -13.918], [-1.881, -0.746, -13.878], [-7.229, -9.348, -13.666], [-6.896, -3.859, -13.422], [-2.251, -6.121, -13.227], [-3.554, -8.378, -13.115], [-5.699, -1.593, -13.091], [-6.009, -7.142, -13.065], [-3.266, -2.82, -12.962], [-3.136, 0.021, -11.305], [-3.083, -6.846, -11.29], [-3.137, -4.866, -11.24], [-6.261, -4.903, -11.222], [-3.118, -9.892, -11.144], [-3.118, -1.856, -11.123], [-6.206, -6.773, -11.074], [-6.207, -1.81, -11.074], [-4.65, -7.442, -10.353], [-7.761, -7.447, -10.331], [-4.689, -4.354, -10.323], [-1.562, -2.474, -10.326], [-4.708, -9.324, -10.329], [-7.755, -9.319, -10.309], [-1.594, -4.356, -10.284], [-4.663, -2.469, -10.289], [-4.664, -4.963, -8.519], [-4.639, -6.859, -8.546], [-1.567, 0.012, -8.52], [-7.776, -4.964, -8.503], [-4.653, 0.012, -8.512], [-7.772, -6.859, -8.531], [-1.553, -1.882, -8.52], [-4.657, -1.884, -8.498], [-3.112, -9.345, -7.632], [-6.216, -4.374, -7.624], [-6.207, -7.441, -7.637], [-3.116, -4.372, -7.618], [-6.213, -9.338, -7.62], [-3.104, -7.448, -7.625], [-6.216, -2.47, -7.618], [-3.103, -2.472, -7.616], [-3.108, -4.96, -5.827], [-3.106, -6.86, -5.83], [-6.211, -4.959, -5.829], [-6.21, -6.858, -5.837], [-3.107, -9.932, -5.832], [-6.213, -1.885, -5.825], [-6.211, -9.931, -5.828], [-3.104, -1.883, -5.824], [-4.659, -7.446, -4.931], [-4.659, -9.345, -4.931], [-7.765, -7.446, -4.931], [-7.765, -9.345, -4.931], [-1.553, -2.472, -4.931], [-1.553, -4.371, -4.931], [-4.659, -2.472, -4.931], [-4.659, -4.371, -4.931], [-1.553, -4.959, -3.138], [-7.765, -6.858, -3.138], [-4.659, -4.959, -3.138], [-4.659, -6.858, -3.138], [-7.765, -9.932, -3.138], [-4.659, -1.885, -3.138], [-4.659, -9.932, -3.138], [-1.553, -1.885, -3.138], [-3.106, -7.446, -2.242], [-3.106, -9.345, -2.242], [-6.212, -7.446, -2.242], [-6.212, -9.345, -2.242], [-6.212, -2.472, -2.242], [-6.212, -4.371, -2.242], [-3.106, -2.472, -2.242], [-3.106, -4.371, -2.242], [-6.212, -4.959, -0.448], [-6.212, -6.858, -0.448], [-3.106, -4.959, -0.448], [-3.106, -6.858, -0.448], [-6.212, -9.932, -0.448], [-3.106, -1.885, -0.448], [-3.106, -9.932, -0.448], [-6.212, -1.885, -0.448], [-7.765, -7.446, 0.448], [-7.765, -9.345, 0.448], [-4.659, -7.446, 0.448], [-4.659, -9.345, 0.448], [-4.659, -2.472, 0.448], [-4.659, -4.371, 0.448], [-1.553, -2.472, 0.448], [-1.553, -4.371, 0.448], [-4.659, -4.959, 2.242], [-4.659, -6.858, 2.242], [-1.553, -4.959, 2.242], [-7.765, -6.858, 2.242], [-4.659, -9.932, 2.242], [-1.553, -1.885, 2.242], [-7.765, -9.932, 2.242], [-4.659, -1.885, 2.242], [-6.212, -7.446, 3.138], [-6.212, -9.345, 3.138], [-3.106, -7.446, 3.138], [-3.106, -9.345, 3.138], [-3.106, -2.472, 3.138], [-3.106, -4.371, 3.138], [-6.212, -2.472, 3.138], [-6.212, -4.371, 3.138], [-3.106, -4.959, 4.931], [-3.106, -6.858, 4.931], [-6.212, -4.959, 4.931], [-6.212, -6.858, 4.931], [-3.106, -9.932, 4.931], [-6.212, -1.885, 4.931], [-6.212, -9.932, 4.931], [-3.106, -1.885, 4.931], [-4.658, -7.446, 5.825], [-4.657, -9.345, 5.832], [-7.765, -7.446, 5.828], [-7.765, -9.346, 5.831], [-1.553, -2.471, 5.829], [-1.553, -4.37, 5.824], [-4.66, -2.469, 5.835], [-4.661, -4.368, 5.826], [-7.764, -4.957, 7.617], [-4.664, -4.952, 7.618], [-4.654, 0.017, 7.628], [-4.656, -6.855, 7.613], [-1.543, 0.016, 7.63], [-1.554, -1.88, 7.622], [-7.766, -6.858, 7.623], [-4.663, -1.882, 7.638], [-3.106, -4.359, 8.497], [-6.204, -9.342, 8.519], [-6.219, -4.362, 8.518], [-6.204, -7.447, 8.504], [-3.111, -7.453, 8.512], [-3.094, -9.348, 8.538], [-3.1, -2.464, 8.523], [-6.225, -2.468, 8.53], [-3.118, -4.954, 10.282], [-6.196, -6.828, 10.287], [-3.135, -6.833, 10.305], [-3.09, 0.034, 10.326], [-6.221, -4.956, 10.322], [-3.093, -1.849, 10.33], [-6.262, -1.867, 10.344], [-6.19, 0.022, 10.358], [-4.662, -4.285, 11.06], [-4.639, -9.272, 11.123], [-7.733, -9.252, 11.149], [-1.573, -4.362, 11.154], [-7.759, -7.367, 11.174], [-4.666, -2.416, 11.18], [-4.67, -7.393, 11.271], [-1.587, -2.465, 11.326], [-2.012, -5.481, 12.887], [-4.582, -9.866, 13.075], [-4.421, -4.286, 13.107], [-7.312, -8.928, 13.204], [-5.371, -1.329, 13.353], [-5.777, -6.508, 13.441], [-2.898, -2.042, 13.676], [-3.436, -7.6, 13.818], [-6.944, -3.5, 13.939], [-3.111, -5.158, 15.294], [-7.51, -7.179, 15.313], [-5.715, -9.142, 15.341], [-0.789, -1.172, 15.419], [-4.876, -3.087, 15.435], [-6.849, -4.753, 16.495], [-3.186, -8.739, 16.5], [-2.544, -2.805, 16.618], [-5.022, -6.733, 16.402], [-4.436, -0.734, 16.599], [-6.316, -2.386, 17.836], [-2.57, -6.326, 17.714], [-1.967, -0.38, 17.794], [-4.449, -4.384, 17.754], [-6.922, -8.319, 17.744], [-5.797, 0.037, 19.07], [-2.053, -3.94, 19.109], [-4.494, -7.855, 18.978], [-3.889, -1.942, 19.09], [-6.392, -5.903, 19.011], [-8.306, -7.514, 20.252], [-1.498, -1.588, 20.438], [-3.978, -5.552, 20.293], [-6.399, -9.481, 20.223], [-5.844, -3.513, 20.31]]}, "structure_relaxed_in_r2scan": {"lattice_angstrom": [[-6.212, 0.0, 0.0], [-3.106, -9.947, 0.0], [-0.728, 0.45, 36.803]], "species": ["Pt", "Pt", "Pt", "Pt", "Pt", "Pt", "Pt", "Pt", "Pt", "Pt", "Pt", "Pt", "Pt", "Pt", "Al", "N", "Al", "Al", "Al", "N", "N", "N", "Al", "Al", "N", "Al", "N", "N", "N", "Al", "Al", "N", "Al", "Al", "Al", "N", "N", "N", "N", "N", "Al", "N", "N", "Al", "Al", "Al", "Al", "N", "Al", "N", "Al", "N", "Al", "N", "Al", "N", "Al", "N", "Al", "N", "Al", "N", "Al", "N", "Al", "N", "Al", "N", "Al", "N", "Al", "N", "Al", "N", "Al", "N", "Al", "N", "Al", "N", "Al", "N", "Al", "N", "Al", "N", "Al", "N", "Al", "N", "Al", "N", "Al", "N", "Al", "N", "Al", "N", "Al", "N", "Al", "N", "Al", "N", "Al", "N", "Al", "N", "Al", "N", "Al", "N", "Al", "N", "Al", "N", "Al", "N", "Al", "N", "Al", "N", "Al", "N", "Al", "N", "Al", "Al", "Al", "N", "Al", "N", "N", "N", "N", "N", "N", "Al", "Al", "N", "Al", "Al", "Al", "N", "N", "Al", "Al", "N", "N", "Al", "N", "N", "N", "N", "Al", "Al", "Al", "Al", "Pt", "Pt", "Pt", "Pt", "Pt", "Pt", "Pt", "Pt", "Pt", "Pt", "Pt", "Pt", "Pt", "Pt", "Pt", "Pt", "Pt", "Pt", "Pt", "Pt", "Pt", "Pt", "Pt", "Pt", "Pt", "Pt", "Pt", "Pt", "Pt", "Pt", "Pt", "Pt", "Pt", "Pt"], "cartesian_positions_angstrom": [[-4.954, -7.62, -15.426], [-3.028, -9.538, -15.422], [-2.562, -3.678, -15.369], [-6.954, -5.751, -15.326], [-4.341, -1.64, -15.338], [-4.541, -5.068, -14.04], [-1.804, -0.784, -13.958], [-7.186, -9.426, -13.631], [-6.866, -3.881, -13.426], [-2.239, -6.132, -13.211], [-3.511, -8.412, -13.138], [-5.636, -1.665, -13.083], [-5.989, -7.174, -13.109], [-3.206, -2.873, -12.973], [-3.152, 0.007, -11.298], [-3.082, -6.84, -11.285], [-3.138, -4.868, -11.235], [-6.265, -4.907, -11.221], [-3.121, -9.901, -11.152], [-3.12, -1.868, -11.12], [-6.208, -6.773, -11.1], [-6.206, -1.81, -11.063], [-4.652, -7.434, -10.362], [-7.759, -7.443, -10.337], [-4.694, -4.357, -10.318], [-1.561, -2.473, -10.318], [-4.714, -9.321, -10.334], [-7.765, -9.318, -10.3], [-1.593, -4.357, -10.28], [-4.664, -2.471, -10.278], [-4.667, -4.965, -8.522], [-4.643, -6.86, -8.548], [-1.57, 0.015, -8.527], [-7.776, -4.965, -8.505], [-4.658, 0.015, -8.512], [-7.77, -6.858, -8.532], [-1.554, -1.879, -8.514], [-4.658, -1.881, -8.491], [-3.116, -9.345, -7.632], [-6.217, -4.374, -7.622], [-6.208, -7.444, -7.639], [-3.117, -4.372, -7.619], [-6.215, -9.339, -7.619], [-3.105, -7.449, -7.628], [-6.217, -2.47, -7.616], [-3.104, -2.473, -7.614], [-3.108, -4.961, -5.826], [-3.106, -6.86, -5.833], [-6.212, -4.961, -5.828], [-6.21, -6.859, -5.839], [-3.108, -9.933, -5.831], [-6.213, -1.884, -5.825], [-6.212, -9.931, -5.827], [-3.104, -1.883, -5.824], [-4.659, -7.446, -4.931], [-4.659, -9.345, -4.931], [-7.765, -7.446, -4.931], [-7.765, -9.345, -4.931], [-1.553, -2.472, -4.931], [-1.553, -4.371, -4.931], [-4.659, -2.472, -4.931], [-4.659, -4.371, -4.931], [-1.553, -4.959, -3.138], [-7.765, -6.858, -3.138], [-4.659, -4.959, -3.138], [-4.659, -6.858, -3.138], [-7.765, -9.932, -3.138], [-4.659, -1.885, -3.138], [-4.659, -9.932, -3.138], [-1.553, -1.885, -3.138], [-3.106, -7.446, -2.242], [-3.106, -9.345, -2.242], [-6.212, -7.446, -2.242], [-6.212, -9.345, -2.242], [-6.212, -2.472, -2.242], [-6.212, -4.371, -2.242], [-3.106, -2.472, -2.242], [-3.106, -4.371, -2.242], [-6.212, -4.959, -0.448], [-6.212, -6.858, -0.448], [-3.106, -4.959, -0.448], [-3.106, -6.858, -0.448], [-6.212, -9.932, -0.448], [-3.106, -1.885, -0.448], [-3.106, -9.932, -0.448], [-6.212, -1.885, -0.448], [-7.765, -7.446, 0.448], [-7.765, -9.345, 0.448], [-4.659, -7.446, 0.448], [-4.659, -9.345, 0.448], [-4.659, -2.472, 0.448], [-4.659, -4.371, 0.448], [-1.553, -2.472, 0.448], [-1.553, -4.371, 0.448], [-4.659, -4.959, 2.242], [-4.659, -6.858, 2.242], [-1.553, -4.959, 2.242], [-7.765, -6.858, 2.242], [-4.659, -9.932, 2.242], [-1.553, -1.885, 2.242], [-7.765, -9.932, 2.242], [-4.659, -1.885, 2.242], [-6.212, -7.446, 3.138], [-6.212, -9.345, 3.138], [-3.106, -7.446, 3.138], [-3.106, -9.345, 3.138], [-3.106, -2.472, 3.138], [-3.106, -4.371, 3.138], [-6.212, -2.472, 3.138], [-6.212, -4.371, 3.138], [-3.106, -4.959, 4.931], [-3.106, -6.858, 4.931], [-6.212, -4.959, 4.931], [-6.212, -6.858, 4.931], [-3.106, -9.932, 4.931], [-6.212, -1.885, 4.931], [-6.212, -9.932, 4.931], [-3.106, -1.885, 4.931], [-4.659, -7.447, 5.824], [-4.657, -9.345, 5.831], [-7.767, -7.446, 5.828], [-7.766, -9.345, 5.831], [-1.553, -2.472, 5.83], [-1.553, -4.37, 5.827], [-4.662, -2.47, 5.835], [-4.662, -4.368, 5.827], [-7.773, -4.957, 7.62], [-4.672, -4.953, 7.619], [-4.662, 0.016, 7.627], [-4.663, -6.854, 7.612], [-1.551, 0.014, 7.628], [-1.561, -1.881, 7.624], [-7.777, -6.858, 7.623], [-4.675, -1.882, 7.638], [-3.116, -4.361, 8.501], [-6.211, -9.342, 8.513], [-6.226, -4.362, 8.522], [-6.214, -7.447, 8.501], [-3.121, -7.455, 8.516], [-3.103, -9.351, 8.54], [-3.113, -2.467, 8.521], [-6.234, -2.469, 8.54], [-3.139, -4.953, 10.285], [-6.215, -6.828, 10.275], [-3.151, -6.834, 10.301], [-3.103, 0.029, 10.315], [-6.235, -4.954, 10.326], [-3.116, -1.853, 10.313], [-6.278, -1.877, 10.357], [-6.206, 0.017, 10.358], [-4.679, -4.288, 11.091], [-4.658, -9.28, 11.128], [-7.746, -9.247, 11.136], [-1.593, -4.383, 11.16], [-7.774, -7.367, 11.175], [-4.675, -2.418, 11.207], [-4.689, -7.41, 11.248], [-1.621, -2.489, 11.325], [-1.979, -5.481, 12.933], [-4.611, -9.879, 13.096], [-4.442, -4.356, 13.144], [-7.28, -8.962, 13.188], [-5.389, -1.324, 13.394], [-5.753, -6.602, 13.44], [-2.917, -2.098, 13.59], [-3.404, -7.624, 13.834], [-6.964, -3.488, 14.029], [-3.128, -5.122, 15.331], [-7.51, -7.104, 15.311], [-5.749, -9.099, 15.367], [-0.809, -1.11, 15.424], [-4.86, -3.036, 15.445], [-6.833, -4.728, 16.508], [-3.167, -8.71, 16.487], [-2.508, -2.771, 16.609], [-5.004, -6.7, 16.425], [-4.419, -0.711, 16.605], [-6.285, -2.358, 17.829], [-2.541, -6.319, 17.726], [-1.94, -0.365, 17.816], [-4.414, -4.367, 17.779], [-6.893, -8.31, 17.748], [-5.708, 0.025, 19.033], [-1.957, -3.953, 19.066], [-4.432, -7.886, 18.951], [-3.821, -1.966, 19.051], [-6.313, -5.917, 18.998], [-8.185, -7.565, 20.184], [-1.401, -1.613, 20.412], [-3.867, -5.575, 20.241], [-6.302, -9.511, 20.239], [-5.768, -3.552, 20.297]]}}, {"contact_face": "(100)", "contact_strains_percent": [6.2, -6.3], "area_angstrom2": 30.9, "formula": "Al36N36Pt28", "electron_barrier_eV": 3.68, "hole_barrier_eV": 1.93, "interface_energy_J_per_m2": 1.92, "k_mesh": [6, 6, 1], "largest_force_eV_per_angstrom": 0.077, "relaxation_settled": true, "thickest_mixed_layer_angstrom": 0.0, "contact_atoms": 28, "contact_atoms_over_3.6_angstrom_from_the_semiconductors": 20, "structure_from_the_learned_potential": {"lattice_angstrom": [[3.106, 4.974, 0.0], [-3.106, 4.974, 0.0], [-0.013, 0.01, 38.546]], "species": ["Pt", "Pt", "Pt", "Pt", "Pt", "Pt", "Pt", "Pt", "Al", "Al", "N", "N", "Al", "N", "N", "Al", "Al", "Al", "N", "N", "N", "N", "Al", "Al", "Al", "N", "Al", "N", "Al", "N", "Al", "N", "Al", "N", "Al", "N", "Al", "N", "Al", "N", "Al", "N", "Al", "N", "Al", "N", "Al", "N", "Al", "N", "Al", "N", "Al", "N", "Al", "N", "Al", "N", "Al", "N", "Al", "N", "Al", "N", "Al", "Al", "N", "N", "N", "N", "Al", "Al", "Al", "N", "N", "Al", "N", "N", "Al", "Al", "Pt", "Pt", "Pt", "Pt", "Pt", "Pt", "Pt", "Pt", "Pt", "Pt", "Pt", "Pt", "Pt", "Pt", "Pt", "Pt", "Pt", "Pt", "Pt", "Pt"], "cartesian_positions_angstrom": [[0.897, 6.62, -15.338], [1.65, 2.838, -15.33], [-0.712, 4.022, -15.297], [0.113, 0.396, -15.282], [1.317, 4.78, -13.44], [-1.133, 5.793, -13.351], [0.311, 8.111, -13.172], [-0.247, 2.238, -13.088], [-0.018, 0.105, -11.246], [-0.011, 4.957, -11.213], [-0.009, 3.07, -11.151], [0.014, 8.176, -11.11], [-1.534, 7.472, -10.344], [-1.552, 5.595, -10.313], [1.523, 5.593, -10.307], [1.536, 7.472, -10.308], [1.55, 4.982, -8.513], [-1.557, 4.985, -8.512], [1.555, 3.086, -8.532], [-1.553, 3.09, -8.511], [-0.003, 0.603, -7.623], [-0.003, 5.574, -7.619], [0.003, 2.501, -7.626], [-0.002, 7.473, -7.621], [-0.0, 4.986, -5.826], [0.001, 3.088, -5.828], [-0.0, 0.015, -5.827], [-0.001, 8.063, -5.827], [-1.553, 2.501, -4.931], [1.553, 5.576, -4.931], [1.553, 2.501, -4.931], [-1.553, 5.576, -4.931], [1.553, 4.988, -3.138], [1.553, 3.089, -3.138], [-1.553, 4.988, -3.138], [-1.553, 3.089, -3.138], [0.0, 2.501, -2.242], [0.0, 0.602, -2.242], [0.0, 7.475, -2.242], [0.0, 5.576, -2.242], [0.0, 0.014, -0.448], [0.0, 8.062, -0.448], [0.0, 4.988, -0.448], [0.0, 3.089, -0.448], [1.553, 2.501, 0.448], [-1.553, 5.576, 0.448], [-1.553, 2.501, 0.448], [1.553, 5.576, 0.448], [-1.553, 4.988, 2.242], [-1.553, 3.089, 2.242], [1.553, 4.988, 2.242], [1.553, 3.089, 2.242], [0.0, 7.475, 3.138], [0.0, 5.576, 3.138], [0.0, 2.501, 3.138], [0.0, 0.602, 3.138], [0.0, 4.988, 4.931], [0.0, 3.089, 4.931], [0.0, 0.014, 4.931], [0.0, 8.062, 4.931], [-1.553, 2.501, 5.826], [1.554, 5.576, 5.828], [1.553, 2.503, 5.827], [-1.554, 5.577, 5.827], [-1.553, 4.99, 7.622], [1.558, 4.99, 7.626], [-1.553, 3.091, 7.619], [1.553, 3.092, 7.622], [0.002, 5.581, 8.511], [0.004, 0.604, 8.532], [-0.001, 7.476, 8.513], [0.0, 2.499, 8.514], [-0.013, 4.992, 10.309], [-0.024, 3.112, 10.307], [0.008, 8.088, 10.313], [0.024, 9.966, 10.344], [-1.534, 5.697, 11.108], [1.548, 5.562, 11.151], [1.548, 7.451, 11.214], [1.541, 2.6, 11.247], [1.312, 4.756, 13.096], [-1.252, 5.628, 13.17], [0.411, 8.285, 13.35], [-0.236, 2.31, 13.44], [1.664, 2.89, 15.287], [0.842, 6.522, 15.302], [0.098, 0.363, 15.332], [-0.654, 4.147, 15.339], [0.5, 8.431, 17.282], [-1.054, 5.96, 17.302], [-0.255, 2.259, 17.291], [1.298, 4.745, 17.306], [0.13, 0.37, 19.269], [1.683, 2.857, 19.281], [-0.649, 4.099, 19.277], [0.904, 6.586, 19.271], [-0.263, 2.258, 21.243], [1.291, 4.745, 21.258], [-1.061, 5.944, 21.267], [0.493, 8.447, 21.247]]}, "structure_relaxed_in_r2scan": {"lattice_angstrom": [[3.106, 4.974, 0.0], [-3.106, 4.974, 0.0], [-0.016, 0.007, 38.512]], "species": ["Pt", "Pt", "Pt", "Pt", "Pt", "Pt", "Pt", "Pt", "Al", "Al", "N", "N", "Al", "N", "N", "Al", "Al", "Al", "N", "N", "N", "N", "Al", "Al", "Al", "N", "Al", "N", "Al", "N", "Al", "N", "Al", "N", "Al", "N", "Al", "N", "Al", "N", "Al", "N", "Al", "N", "Al", "N", "Al", "N", "Al", "N", "Al", "N", "Al", "N", "Al", "N", "Al", "N", "Al", "N", "Al", "N", "Al", "N", "Al", "Al", "N", "N", "N", "N", "Al", "Al", "Al", "N", "N", "Al", "N", "N", "Al", "Al", "Pt", "Pt", "Pt", "Pt", "Pt", "Pt", "Pt", "Pt", "Pt", "Pt", "Pt", "Pt", "Pt", "Pt", "Pt", "Pt", "Pt", "Pt", "Pt", "Pt"], "cartesian_positions_angstrom": [[0.921, 6.631, -15.33], [1.662, 2.834, -15.354], [-0.716, 3.984, -15.279], [0.141, 0.397, -15.275], [1.329, 4.752, -13.477], [-1.071, 5.84, -13.404], [0.361, 8.166, -13.165], [-0.234, 2.16, -13.047], [-0.025, 0.119, -11.24], [-0.02, 4.961, -11.226], [-0.016, 3.073, -11.152], [0.015, 8.186, -11.115], [-1.537, 7.479, -10.349], [-1.553, 5.6, -10.304], [1.51, 5.596, -10.3], [1.532, 7.477, -10.306], [1.545, 4.984, -8.517], [-1.559, 4.991, -8.516], [1.554, 3.089, -8.532], [-1.555, 3.096, -8.51], [-0.006, 0.604, -7.624], [-0.005, 5.576, -7.617], [0.001, 2.502, -7.629], [-0.004, 7.476, -7.624], [-0.001, 4.987, -5.828], [0.001, 3.088, -5.829], [-0.001, 0.015, -5.83], [-0.001, 8.064, -5.827], [-1.553, 2.501, -4.931], [1.553, 5.576, -4.931], [1.553, 2.501, -4.931], [-1.553, 5.576, -4.931], [1.553, 4.988, -3.138], [1.553, 3.089, -3.138], [-1.553, 4.988, -3.138], [-1.553, 3.089, -3.138], [0.0, 2.501, -2.242], [0.0, 0.602, -2.242], [0.0, 7.475, -2.242], [0.0, 5.576, -2.242], [0.0, 0.014, -0.448], [0.0, 8.062, -0.448], [0.0, 4.988, -0.448], [0.0, 3.089, -0.448], [1.553, 2.501, 0.448], [-1.553, 5.576, 0.448], [-1.553, 2.501, 0.448], [1.553, 5.576, 0.448], [-1.553, 4.988, 2.242], [-1.553, 3.089, 2.242], [1.553, 4.988, 2.242], [1.553, 3.089, 2.242], [0.0, 7.475, 3.138], [0.0, 5.576, 3.138], [0.0, 2.501, 3.138], [0.0, 0.602, 3.138], [0.0, 4.988, 4.931], [0.0, 3.089, 4.931], [0.0, 0.014, 4.931], [0.0, 8.062, 4.931], [-1.554, 2.501, 5.829], [1.554, 5.576, 5.83], [1.552, 2.503, 5.831], [-1.554, 5.578, 5.828], [-1.556, 4.991, 7.625], [1.554, 4.992, 7.63], [-1.558, 3.092, 7.619], [1.547, 3.093, 7.625], [-0.002, 5.585, 8.512], [0.002, 0.605, 8.534], [-0.006, 7.48, 8.519], [-0.007, 2.5, 8.52], [-0.021, 4.995, 10.308], [-0.042, 3.115, 10.302], [0.0, 8.092, 10.307], [0.017, 9.97, 10.351], [-1.538, 5.705, 11.119], [1.538, 5.565, 11.155], [1.533, 7.453, 11.23], [1.528, 2.611, 11.244], [1.317, 4.659, 13.051], [-1.195, 5.687, 13.17], [0.477, 8.332, 13.41], [-0.226, 2.274, 13.483], [1.689, 2.893, 15.283], [0.832, 6.48, 15.288], [0.104, 0.356, 15.359], [-0.637, 4.153, 15.336], [0.504, 8.419, 17.276], [-1.051, 5.959, 17.307], [-0.246, 2.266, 17.274], [1.307, 4.742, 17.316], [0.131, 0.379, 19.246], [1.683, 2.866, 19.275], [-0.655, 4.099, 19.26], [0.898, 6.585, 19.26], [-0.253, 2.253, 21.204], [1.3, 4.752, 21.246], [-1.056, 5.93, 21.244], [0.495, 8.444, 21.213]]}}], "run_times": ["structure search with the learned potential PET-MAD, 3 runs (100 to 192 atoms): 614 to 1,096 s each on 16 vCPUs (AMD EPYC).", "r²SCAN relaxation in our DFT code, 2 runs (100 to 192 atoms): 152 to 183 s each on 16 vCPUs (AMD EPYC).", "r²SCAN single point in our DFT code (192 atoms): 1,013 s on 16 vCPUs (AMD EPYC).", "r²SCAN single point in our DFT code (100 atoms): 107 s on 16 vCPUs (AMD EPYC)."]}